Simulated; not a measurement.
{"formula": "Ca3MgSc3Se8", "space_group": "R-3m", "property": "orbital make-up of the electronic states", "method": {"name": "r²SCAN, with Löwdin's projections of the states", "program": "our DFT code", "known_error": "In our tests on 61 crystals, our DFT code and VASP agreed within 0.05 eV on a centre and 1 point on a share nine times in ten, but another choice of orbitals often changes a share by 10 to 60% of itself, and typically moves a centre by 0.1 eV, or by 0.3 for an early metal's d and 0.7 for a metal's p."}, "notes": ["Our DFT code projects the states on free atoms' orbitals, made orthogonal by Löwdin's method, and our own script averages over energy, so counts and shares are approximate.", "A shell's centre is the mean energy of the middle 80% of its filled states, over all its element's atoms, and its marks are the means around their 10% and 90% points. Its count includes its share of the bonds, so a formally empty shell has one too.", "Energies are from the Fermi level, and states are counted down to −17 eV. A shell may have gaps between its marks, so its centre is a mean and needn't be a level. Weight in a distant band can pull a mark far out, and the centre too.", "Densities of states are of both spins, and are converged to about 5%, except beside narrow peaks and in dips. Those at the Fermi level are averaged over about 0.1 eV, so beside a steep edge they take in its tail.", "The rest of the states lies in shells that aren't named, such as most elements' outer s, or in no orbital, as between the atoms. Most metals' empty p shells aren't projected on, so their neighbours' counts and shares take in part of that weight.", "The empty d shell of Ca is projected on for the shares, and not for the counts.", "The d shells of Ca and Sc are wide enough to take in part of the neighbours' states, so their weight in the filled states and at the Fermi level can be too high.", "These states are calculated without spin–orbit coupling, which would split Se 4p."], "structure": {"cell": {"a": 7.889, "c": 20.028}, "sites": [["Ca", "9d", 0.5, 0, 0.5], ["Mg", "3a", 0, 0, 0], ["Sc", "9e", 0.5, 0, 0], ["Se", "6c", 0, 0, 0.2564], ["Se", "18h", 0.1651, 0.8349, 0.5907]], "relaxed_in": "r²SCAN", "starting_structure": "a calculated one from the Alexandria database"}, "values": {"filled_shells": {"Sc 3d": {"electrons_per_atom": 1.7, "centre_eV": null, "lower_mark_eV": null, "upper_mark_eV": -0.6}, "Se 4p": {"electrons_per_atom": 5.1, "centre_eV": -3.93, "lower_mark_eV": -5.4, "upper_mark_eV": -2.4}}, "states_at_the_fermi_level_per_eV_per_atom": 0.25, "mean_states_per_eV_per_atom_in_ranges_from_the_fermi_level": {"−1.5 to 0 eV": 0.044, "−0.3 to 0 eV": 0.2, "0 to 0.3 eV": 0.36, "0 to 1.5 eV": 0.72}, "shares_at_the_fermi_level_percent": {"Sc 3d": 71, "Ca 3d": 18, "Se 4p": 5, "the rest": 5}, "states_at_the_fermi_level_per_eV_per_atom_of_its_element": {"Ca 3d": 0.23, "Sc 3d": 0.91, "Se 4p": 0.026}}, "ground_state": {"method": "r²SCAN", "program": "our DFT code", "energy_above_hull_meV_per_atom": 49, "magnetic_order": "none"}, "notes_on_the_results": {"notes": ["Part of Sc 3d lies far down, among the s bands, which pull its lower mark down to −9.3 eV, and can pull its centre too, which comes out at −3.82 eV, so neither is given as a value.", "Within 1.5 eV of the Fermi level the density of states, per eV and atom and averaged over about 0.1 eV, is highest (1.42) at +1.45 eV. Unaveraged, it is under 0.002, as in a gap or a very light band, from about −1.84 to −0.44 eV.", "The remaining notes are on the crystal's structure and ground state.", "The ground state's Fermi level lies about 0.5 eV above a gap of about 1.4 eV, with 1 electron between them for every 15 atoms."]}, "run_times": {"this_property": ["Our DFT code, r²SCAN single point with density of states, 2 runs (15 atoms, 6×6×6 k-mesh, 10×10×10 k-mesh for the density of states): 65 to 78 s each on 16 vCPUs (Intel Xeon).", "Of these, the runs added for the analysis of the shells (methods run: r²SCAN) used 17 vCPU-minutes.", "Of these, the runs added for the analysis of the Fermi level (methods run: r²SCAN) used 21 vCPU-minutes.", "A calculation may also rest on runs that weren't added for it."]}}